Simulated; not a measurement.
{"formula": "PbIn2O5", "space_group": "Cmcm", "property": "band gap", "method": {"name": "HSE06, without phonons or spin–orbit coupling, but for the values that name the coupling", "program": "dft", "known_error": "In our tests on 31 oxides and halides of Zn, Cd, Ga, In, Ge, Sn or Sb, HSE06's gap was nearly always narrower than the measured one, by 0.55 eV on average."}, "notes": ["The change that spin–orbit coupling makes to the gap is from HSE06 made self-consistent with it.", "Coordinates of k are in the reciprocal axes of the conventional cell."], "values": {"band_gap_eV": 1.57, "gap_type": "indirect", "valence_top_at": "zone-boundary point k = (0, 1, 0)", "conduction_bottom_at": "Γ", "least_direct_gap_eV": 1.74, "least_direct_gap_at": "Γ", "band_gap_with_spin_orbit_eV": 1.58, "least_direct_gap_with_spin_orbit_eV": 1.75}, "structure": {"cell": {"a": 4.089, "b": 10.869, "c": 10.762}, "sites": [["Pb", "4c", 0, 0.1829, 0.25], ["In", "8f", 0, 0.1392, 0.5644], ["O", "4c", 0, 0.7628, 0.25], ["O", "8f", 0, 0.0476, 0.112], ["O", "8f", 0, 0.3002, 0.0773]], "relaxed_in": "r²SCAN", "starting_structure": "a calculated one from the Alexandria database"}, "ground_state": {"method": "r²SCAN", "program": "dft", "energy_above_hull_meV_per_atom": 43, "band_gap_eV": 0.81, "band_gap_with_spin_orbit_eV": 0.82, "magnetic_order": "none"}, "run_times": {"this_property": ["HSE06 single point, 2 runs (16 atoms): 10 s (24 k-points) and 25 s (96 k-points) on 16 vCPUs (AMD EPYC).", "HSE06+SOC single point (16 atoms, 24 k-points): 83 s on 16 vCPUs (AMD EPYC).", "Together these used 31 vCPU-minutes."]}}